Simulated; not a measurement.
{"formula": "Mg2Zn3SeS4", "space_group": "I-4m2", "property": "phonon spectrum", "method": {"name": "harmonic phonons by finite displacements in r²SCAN", "program": "The DFT code for the forces and phonopy 4.13 for the dynamical matrices, with our own scripts for the force constants, their interpolation and the sums", "known_error": "In our tests of r²SCAN on insulators without moments, the highest optical frequency at Γ, without any longitudinal shift, was typically 1.3% from the measured one (91 crystals) and the entropy at 298 K 1.2% (62), with nine in ten within about 6 and 4%, but one soft polar mode was 30% too low. Those tests had phonopy's usual interpolation, and not this one, which hasn't been tested against measurement. It's least sure for the softest sound waves, which it can make too stiff or too soft, and so for the displacements, above all in layers, chains or molecules."}, "notes": ["The force constants are from frozen waves at 4 distinct wavevectors, on a superlattice that is at least 7 Å across. One further wave was calculated apart, and the interpolation doesn't use it.", "The LO–TO splitting is from Born charges and ε∞ found by perturbation theory with r²SCAN.", "The optical frequencies at Γ are without the shift of the longitudinal modes.", "On a superlattice under 10 Å across the displacements may be off by 5% or more, since it has few of the long waves on which they rest.", "The sums over the modes are given whether or not the crystal survives to each temperature, and leave out anharmonicity and thermal expansion.", "An instability between the calculated wavevectors could be missed, as could a weak one to a uniform strain.", "The Debye temperature is that of a Debye spectrum with the same mean frequency, and can lie far from the usual one, which rests on the sound waves.", "Wavevectors q are in the reciprocal axes of the conventional cell.", "The remaining notes are on the crystal's structure and ground state.", "The gap in r²SCAN is typically 20 to 30% too narrow, by our tests."], "structure": {"cell": {"a": 3.917, "c": 27.898}, "sites": [["Mg", "4e", 0, 0, 0.1925], ["Zn", "2a", 0, 0, 0], ["Zn", "4e", 0, 0, 0.4066], ["Se", "2c", 0, 0.5, 0.25], ["S", "4f", 0, 0.5, 0.0467], ["S", "4f", 0, 0.5, 0.6403]], "relaxed_in": "r²SCAN", "starting_structure": "a calculated one, made by putting other elements into a structure from the Materials Project or the Crystallography Open Database and relaxing it with the learned potential PET-OMat"}, "values": {"has_imaginary_modes": false, "highest_frequency_cm-1": 406, "optical_frequencies_at_gamma_cm-1": [60, 60, 68, 68, 90, 90, 103, 103, 113, 118, 183, 258, 260, 260, 275, 278, 278, 284, 284, 286, 298, 298, 319, 343, 343, 372, 401], "highest_longitudinal_frequency_at_gamma_cm-1": 406, "frequencies_at_zone_boundary_cm-1": {"q = (0, 0, 1)": [31, 31, 42, 42, 58, 63, 75, 75, 90, 90, 103, 103, 151, 172, 260, 260, 260, 277, 278, 278, 284, 284, 298, 298, 319, 324, 343, 343, 401, 406], "q = (1/2, 0, 1/2)": [46, 72, 72, 79, 79, 84, 86, 90, 108, 109, 161, 178, 181, 234, 239, 260, 266, 275, 280, 282, 284, 290, 301, 313, 318, 321, 341, 347, 351, 362], "q = (1/2, 1/2, 0)": [93, 94, 97, 99, 103, 106, 107, 108, 122, 127, 199, 199, 228, 228, 236, 249, 289, 293, 295, 296, 298, 298, 305, 307, 318, 320, 338, 344, 344, 344]}, "dispersion_cm-1": {"(ζ, 0, 0)": {"ζ = 0": [0, 0, 0, 60, 60, 68, 68, 90, 90, 103, 103, 113, 118, 183, 258, 260, 266, 275, 278, 282, 284, 286, 297, 298, 318, 319, 343, 372, 375, 401], "ζ = 1/2*": [46, 72, 74, 78, 79, 79, 86, 98, 100, 113, 161, 178, 180, 234, 239, 260, 266, 275, 280, 282, 284, 290, 301, 313, 318, 321, 341, 347, 351, 362], "ζ = 1": [31, 31, 42, 42, 58, 63, 75, 75, 90, 90, 103, 103, 151, 172, 260, 260, 260, 277, 278, 278, 284, 284, 298, 298, 319, 324, 343, 343, 401, 406]}, "(ζ, ζ, 0)": {"ζ = 0": [0, 0, 0, 60, 60, 68, 68, 90, 90, 103, 103, 113, 118, 183, 258, 260, 266, 275, 278, 282, 284, 286, 297, 298, 318, 319, 343, 372, 375, 401], "ζ = 1/4*": [66, 68, 70, 79, 93, 100, 111, 115, 123, 128, 149, 166, 176, 189, 247, 253, 279, 280, 280, 289, 292, 298, 301, 302, 310, 322, 341, 352, 352, 367], "ζ = 1/2": [93, 94, 97, 99, 103, 106, 107, 108, 122, 127, 199, 199, 228, 228, 236, 249, 289, 293, 295, 296, 298, 298, 305, 307, 318, 320, 338, 344, 344, 344]}, "(0, 0, ζ)": {"ζ = 0": [0, 0, 0, 60, 60, 68, 68, 90, 90, 103, 103, 114, 118, 183, 258, 260, 260, 278, 278, 278, 284, 284, 298, 298, 319, 325, 343, 343, 401, 406], "ζ = 1/2*": [18, 18, 31, 52, 52, 72, 72, 89, 90, 90, 103, 103, 138, 179, 259, 260, 260, 278, 278, 278, 284, 284, 298, 298, 319, 325, 343, 343, 401, 406], "ζ = 1": [31, 31, 42, 42, 58, 63, 75, 75, 90, 90, 103, 103, 151, 172, 260, 260, 260, 277, 278, 278, 284, 284, 298, 298, 319, 324, 343, 343, 401, 406]}}, "density_of_states": {"bin_width_cm-1": 25, "percent_of_modes": [0, 2, 7, 14, 10, 3, 3, 5, 2, 4, 6, 20, 11, 7, 6, 1, 0]}, "mean_frequency_cm-1": 215, "mean_frequency_by_element_cm-1": {"Mg": 266, "Zn": 146, "Se": 140, "S": 261}, "debye_temperature_of_the_mean_frequency_K": 413, "widest_gap_cm-1": 9, "branch_groups": [{"branches": 26, "range_cm-1": [0, 325], "kinetic_energy_percent": {"S": 39, "Zn": 34, "Mg": 15, "Se": 11}}, {"branches": 4, "range_cm-1": [334, 406], "kinetic_energy_percent": {"Mg": 52, "S": 46}}], "zero_point_energy_meV_per_atom": 40.0, "vibrational_free_energy_meV_per_atom": {"50 K": 40, "100 K": 36, "200 K": 21, "298 K": -5, "600 K": -125, "1000 K": -342}, "vibrational_entropy_J_per_K_mol_atoms": {"50 K": 3.0, "100 K": 9.2, "200 K": 20.7, "298 K": 29.2, "600 K": 45.6, "1000 K": 58.2}, "isochoric_heat_capacity_J_per_K_mol_atoms": {"50 K": 5.8, "100 K": 12.6, "200 K": 20.0, "298 K": 22.4, "600 K": 24.3, "1000 K": 24.7}, "isochoric_specific_heat_at_298_K_J_per_g_K": 0.497, "mean_on_site_force_constant_N_per_m": {"Mg": 115, "Zn": 104, "Se": 124, "S": 142}, "rms_displacement_along_one_axis_at_298_K_Å": {"Mg": 0.114, "Zn": 0.107, "Se": 0.11, "S": 0.097}, "rms_displacement_along_one_axis_at_0_K_Å": {"Mg": 0.059, "Zn": 0.048, "Se": 0.046, "S": 0.051}, "rms_displacement_by_axis_at_298_K_Å": {"Mg": {"c": 0.112, "perpendicular to c": 0.115}, "Zn": {"c": 0.111, "perpendicular to c": 0.106}, "Se": {"c": 0.103, "perpendicular to c": 0.114}, "S": {"c": 0.1, "perpendicular to c": 0.096}}}, "ground_state": {"method": "r²SCAN", "program": "dft", "energy_above_hull_meV_per_atom": 41, "magnetic_order": "none"}, "notes_on_the_results": {"notes": ["For the interpolation, each force constant, apart from the dipoles' part, which is summed by Ewald's method, is shared among its pair's periodic images, with weights that fall as the seventh power of their distance, and the shares are then adjusted to meet Born and Huang's conditions of rotational invariance and zero stress. That leaves the modes at the superlattice's own wavevectors as they were calculated.", "Calculated apart, the lowest mode is 45 cm⁻¹ at q = (1/8, 1/8, 0), where the interpolation gives 41.", "The zone's boundary is listed only where a wave doubles the cell. The softest mode there has 60% of its kinetic energy on Zn and 31% on S, and moves the atoms mostly perpendicular to c.", "The dispersion's lines are in the reciprocal axes of the conventional cell, and run from Γ up to the wave that doubles the primitive cell. A point with * is interpolated, which is least sure for the lowest branches, and can make a real mode imaginary, or an imaginary one real. At ζ = 0 the longitudinal modes have their shift for that direction. On a superlattice under 10 Å across, a low mode with * can be off by half or more, as one was in our test of HfVGe."]}, "run_times": {"this_property": ["r²SCAN single point, 2 runs (10 atoms): 23 s (80 k-points) and 32 s (200 k-points) on 4 vCPUs (AMD EPYC).", "r²SCAN single point, 54 runs: from 13 s (10 atoms, 200 k-points) to 69 s (80 atoms, 10 k-points) on 16 vCPUs (AMD EPYC), summing to 27 min.", "r²SCAN DFPT permittivity and Born charges with their ground state (10 atoms, 81 k-points, further k-points of its own for the field's response): 20 s on 16 vCPUs (AMD EPYC).", "phonopy, phonon spectrum and thermal properties from given force constants (10 atoms): 2 s on 4 vCPUs (AMD EPYC).", "phonopy, phonon spectrum and thermal properties from given force constants (10 atoms): 9 s on 1 vCPU (Intel Xeon).", "phonopy, phonon density of states from given force constants (10 atoms): 4 s on 1 vCPU (Intel Xeon).", "phonopy, phonon dispersion from given force constants (10 atoms): 1 s on 1 vCPU (Intel Xeon).", "Together these used 7.3 vCPU-hours."]}}